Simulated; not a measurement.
{"formula": "Zr3NiIrPtAl3", "space_group": "P-6", "property": "optical response and colour of a metal", "method": {"name": "r²SCAN", "program": "dft", "known_error": "In our tests on 21 metals, its reflectance near 633 nm missed the measured one by 4 percentage points in the median, but by 19 to 28 in copper, TiN and AuAl₂, and in an earlier test by 38 in VN."}, "notes": ["The spectrum is that of independent particles, without local fields or spin–orbit coupling. The free electrons' damping isn't calculated, but taken as 0.1 eV. The transitions between bands are smeared by 0.1 eV, and their lifetimes, which would smooth peaks and dips, are left out.", "A reflectance is a flat surface's at normal incidence, and the colour is that of its mirror reflection in daylight. They and ε are means over polarisations. The film is free-standing and has that mean ε, and the sunlight is AM1.5G. The sphere is far smaller than the wavelength, and a value for a range is a mean over photon energy.", "The lowest plasmon is taken as the first energy at which ε₁ rises through zero with an ε₂ under 2, or under 5 if that zero is sharp. The strongest peak of energy loss can lie far higher. Over 8 eV ε₁ often grazes zero, so the plasmon can be many eV wide, and another zero could have counted. Its energy hasn't been tested against measurement."], "caution": "Some of these results are doubtful; see the notes after them.", "structure": {"cell": {"a": 7.148, "c": 3.453}, "sites": [["Zr", "3j", 0.0071, 0.4039, 0], ["Ni", "1a", 0, 0, 0], ["Ir", "1d", "1/3", "2/3", 0.5], ["Pt", "1f", "2/3", "1/3", 0.5], ["Al", "3k", 0.2467, 0.2456, 0.5]], "relaxed_in": "r²SCAN", "starting_structure": "a calculated one from the Open Quantum Materials Database"}, "values": {"unscreened_plasma_energy_of_free_electrons_eV": 3.27, "least_unscreened_plasma_energy_over_polarisations_eV": 0.93, "polarisation_of_plasmon_and_onset": "along c", "lowest_plasmon_eV": 16.71, "interband_onset_eV": null, "reflectance_percent": {"450 nm": 51, "550 nm": 57, "633 nm": 54, "650 nm": 54}, "permittivity_at_633_nm": {"ε1": 5.9, "ε2": 25}, "interband_ε2": {"0.5 eV": 22, "0.75 eV": 16, "1 eV": 39, "1.25 eV": 37, "1.5 eV": 34, "2 eV": 25, "3 eV": 15, "5 eV": 11}, "colour_CIELAB": {"L*": 80, "a*": -4, "b*": 4, "C*": 6}, "sunlight_absorbed_by_an_opaque_piece_percent": 43, "daylight_through_a_10_nm_film_percent": 17, "width_of_hyperbolic_range_eV": 0.5, "absorption_of_a_small_sphere_in_water_um2_per_um3": {"400 to 700 nm": 13, "700 to 1350 nm": 3.9}, "mean_interband_ε2_from_800_to_2500_nm": 29}, "ground_state": {"method": "r²SCAN", "program": "dft", "energy_above_hull_meV_per_atom": 1, "magnetic_order": "none"}, "notes_on_the_results": {"notes": ["The free electrons' plasma energy is 3.27 eV (0.9 across c and 5.5 along c). The plasmon is given for light polarised along c, where the crystal conducts best. That polarisation's ε₁ first rises through zero at 1.15 eV, but with an ε₂ of 20 that is too damped to count as a plasmon. The lowest zero that is sharp, or has little loss, is the plasmon at 16.71 eV.", "Up to 8 eV, the mean ε₂ of the transitions between bands has a local peak of 40 at 1.3 eV. For light polarised along c, the ε₂ of the transitions between bands is already over 1 at 0.3 eV, the lowest energy that is looked at, so no onset is given. A clear window, in which it stays under 1 just above the plasmon, is looked for only where the plasmon lies under 5 eV.", "At 633 nm, depending on the polarisation, it reflects 55% across c and 52% along c, a contrast of 3 points.", "The absorption of a small sphere of it in water has no strong, clear peak between 0.5 and 5 eV, but rises to 49 μm² per μm³ by 5 eV. The sphere's plasmon needs ε₁ near −3.5 and a small ε₂.", "From 0.3 eV, the lowest energy that is looked at, to 0.80 eV the crystal is hyperbolic: ε₁ is negative for one polarisation and positive for another, and in both larger in size than ε₂. The loss matters least at 0.64 eV, where ε is 43 + 17i across c and −56 + 24i along c. Its upper end is set by the negative ε₁, and just beyond it ε is −15 + 17i along c.", "Its free electrons move almost only along one direction. Such a metal often opens a gap by a Peierls distortion, which needs a larger cell or less symmetry than the relaxation allows."]}, "run_times": {"this_property": ["r²SCAN single point with independent-particle optics (9 atoms, 468 k-points, 127 bands, k·p interpolation between the k-points): 88 s on 4 vCPUs (AMD EPYC)."]}}